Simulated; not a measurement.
{"formula": "ZnCrO3", "space_group": "C2/c", "property": "magnetic ground state among collinear orders", "method": {"name": "r²SCAN+U (U = 1 eV on Cr)", "program": "dft", "known_error": "On oxides and halides with a U in our tests, it told rightly whether a magnet has a net moment or is an antiferromagnet in 158 of 184, missed measured ordered moments by 0.3 μB on average, and gave an order to 10 of 11 that really have none. Its competing phases and elements may have used any of our builds. Put on one zero, their energies agreed within 0.13 meV per atom in nine of ten, but about one magnetic run in fifty ended in another state."}, "notes": ["The moments are spins alone, and a site's is that within a sphere whose radius is about 0.4 of its atom's shortest bond.", "A label such as Cr1 counts that element's sites, in the structure's order."], "caution": "Some of these results are doubtful; see the notes after them.", "values": {"magnetic_order": "ferromagnetic", "kind_of_order_is_decided_in_this_method": true, "net_moment_μB_per_formula_unit": 2.0, "magnetisation_T": 0.44, "site_moments_μB": {"Cr1": 1.75, "Cr2": 1.68, "O2": -0.07, "O3": -0.07}, "list_of_orders": [{"order": "parallel spins", "energy_meV_per_magnetic_atom": 0}, {"order": "spins opposed in none of the Cr1–Cr2 pairs at 2.96 Å, none of the Cr1–Cr1 pairs at 3.06 Å, none of the Cr2–Cr2 pairs at 4.69 Å and all of the Cr1–Cr2 pairs at 4.98 Å", "energy_meV_per_magnetic_atom": 4.8}, {"order": "spins opposed in none of the Cr1–Cr2 pairs at 2.96 Å, none of the Cr1–Cr1 pairs at 3.06 Å, all of the Cr2–Cr2 pairs at 4.69 Å and half of the Cr1–Cr2 pairs at 4.98 Å", "energy_meV_per_magnetic_atom": 8.5}, {"order": "spins opposed in all of the Cr1–Cr2 pairs at 2.96 Å, none of the Cr1–Cr1 pairs at 3.06 Å, none of the Cr2–Cr2 pairs at 4.69 Å and none of the Cr1–Cr2 pairs at 4.98 Å", "energy_meV_per_magnetic_atom": 29}]}, "structure": {"cell": {"a": 9.694, "b": 8.497, "c": 5.152, "beta": 96.73}, "sites": [["Zn", "8f", 0.1969, 0.0963, 0.309], ["Cr", "4e", 0, 0.4031, 0.25], ["Cr", "4e", 0, 0.7696, 0.25], ["O", "8f", 0.1005, 0.415, 0.6093], ["O", "8f", 0.1032, 0.2602, 0.0982], ["O", "8f", 0.1291, 0.1007, 0.6488]], "relaxed_in": "r²SCAN+U (U = 1 eV on Cr)", "starting_structure": "a calculated one from the Alexandria database"}, "ground_state": {"method": "r²SCAN+U", "program": "dft", "energy_above_hull_meV_per_atom": 78}, "notes_on_the_results": {"notes": ["By their coarse meshes of k-points, the list's energies can be several meV off.", "This is the lowest state found from 29 collinear starts. The list's distances and energies, per Cr, are from rougher runs with fewer k-points, on the structure relaxed from parallel spins. With the two compared states relaxed and with the full k-points, the best other state lies 4.7 meV per Cr higher. The list leaves out further states, from +12.0 up.", "The electrons with a U may settle in several states, and this is the lowest that a search found in this cell.", "In our tests on oxides of tetravalent or pentavalent Cr, so narrow a gap in r²SCAN with a U was typically a quarter of HSE06's. So it may be several times too narrow, though the only one that we could set against measurement was too wide."]}}